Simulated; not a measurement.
{"formula": "CoGa2Al6", "space_group": "Immm", "property": "Bader charges", "method": {"name": "r²SCAN, with Bader's analysis of the density", "program": "our DFT code", "known_error": "In our tests on over 100 crystals, our DFT code's and VASP's mean charges of an element differed by 0.01 e in the median, and by about 0.3 e at most, in perchlorates, where our DFT code's match a calculation with all the electrons."}, "notes": ["Sites are numbered by element in the order of the structure's list, and are given only where an element's atoms differ by 0.05 e or more.", "A Bader charge is not an oxidation state: in a salt it's usually smaller, and in an alloy it also counts how the atoms share the space.", "Our own script averages the atoms' charges, and gives any maximum of the density on a bond between two like atoms of a non-metal or metalloid to those atoms.", "Electrons between the atoms, as in an electride, count as an atom's unless the density has a maximum there.", "The remaining notes are on the crystal's structure and ground state.", "r²SCAN puts the magnetic metals Cr, Fe and Co too low in energy beside many of their compounds, so one that has been made can seem unstable, most of all where that element is among its competing phases."], "values": {"mean_charges_e": {"Co": -4.42, "Ga": -2.45, "Al": 1.56}, "charges_of_unlike_sites_e": {"Al1": 1.61, "Al2": 1.53}, "mean_basin_volumes_Å3": {"Co": 33.4, "Ga": 30.7, "Al": 9.6}}, "structure": {"cell": {"a": 4.118, "b": 5.95, "c": 12.454}, "sites": [["Co", "2a", 0, 0, 0], ["Ga", "4i", 0, 0, 0.3325], ["Al", "4h", 0, 0.2788, 0.5], ["Al", "8l", 0, 0.2342, 0.153]], "relaxed_in": "r²SCAN", "starting_structure": "a calculated one from the Alexandria database"}, "ground_state": {"method": "r²SCAN", "program": "our DFT code", "energy_above_hull_meV_per_atom": 16, "magnetic_order": "none"}, "notes_on_the_results": {"notes": ["The remaining notes are on the crystal's structure and ground state.", "The crystal's relaxation began in space group C2/m with 9 atoms in the primitive cell, and ended within 0.03 Å of the higher symmetry of space group Immm."]}, "run_times": {"this_property": ["Our DFT code, r²SCAN single point with Bader charges (9 atoms, 576 k-points): 14 s on 16 vCPUs (AMD EPYC)."]}}